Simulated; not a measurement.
{"formula": "CrCl2", "space_group": "Pnnm", "property": "relaxed structure and ground state", "method": {"name": "rev-vdW-DF2", "program": "VASP 6.6.1", "in_general": "The crystal is relaxed with density functional theory in VASP, a plane-wave PAW code, using rev-vdW-DF2, a nonlocal van der Waals functional, with spin. DFT starts from a learned potential's guess (PET-MAD or PET-OMat) where that lies near the starting structure, and from the starting structure too where the guess goes far. A few collinear magnetic orders are tried wherever a moment survives, and the relaxation keeps the starting symmetry unless such an order lowers it. All this is at 0 K, for perfectly ordered crystals, without zero-point energy, spin–orbit coupling or a Hubbard U. VASP gives the energies, forces and stresses, and our own optimiser moves the atoms and the cell, with the stress corrected for the finite cutoff.", "caveats": ["This functional's exchange is a GGA's, which makes a magnetic insulator's gap far too narrow, or closes it. In our test rev-vdW-DF2 gave NiCl₂ 1.0 eV, where HSE06 gave 4.2."]}, "notes": ["This functional's exchange is a GGA's, which makes a magnetic insulator's gap far too narrow, or closes it. In our test rev-vdW-DF2 gave NiCl₂ 1.0 eV, where HSE06 gave 4.2."], "caution": "Some of these results are doubtful; see the notes after them.", "values": {"volume_Å3_per_atom": 21.96, "density_g_per_cm3": 3.1, "formation_energy_eV_per_atom": -1.078, "band_gap_eV": 0.83, "least_direct_gap_eV": 0.86, "magnetic_order": "antiferromagnetic", "net_spin_moment_μB_per_formula_unit": 0.0, "largest_atomic_spin_moment_μB": 3.3}, "structure": {"cell": {"a": 5.874, "b": 6.577, "c": 3.411}, "sites": [["Cr", "2a", 0, 0, 0], ["Cl", "4g", 0.2684, 0.3585, 0]], "relaxed_in": "rev-vdW-DF2", "starting_structure": "a measured one from the Crystallography Open Database", "before_relaxation": {"space_group": "Pnnm", "cell": {"a": 5.957, "b": 6.621, "c": 3.48}, "sites": [["Cr", "2a", 0, 0, 0], ["Cl", "4g", 0.27, 0.359, 0]]}}, "measured": ["Measured at an unlisted temperature: a = 5.957 Å, b = 6.621 Å and c = 3.480 Å (Tracy et al., Acta Crystallographica 14, 927, 1961; COD 2310476). The relaxed volume is 4.0% smaller. In the measured cell, the relaxed fractional coordinates put every atom within 0.01 Å of its measured place."], "notes_on_the_results": {"notes": ["Relaxed CrCl₂: space group Pnnm, 6 atoms in the primitive cell, 21.96 Å³ per atom, 3.10 g/cm³", "Neighbours: Cr has 6 Cl (4 at 2.37 and 2 at 2.84 Å) [CrCl₆ octahedron, uneven bonds]. Cl has 3 Cr (2 at 2.37 and 1 at 2.84 Å, the nearest two 92° apart). The shortest Cr–Cr distance is 3.41 Å.", "Formation energy: −1.078 eV per atom, from antiferromagnetic bcc Cr (space group Im-3m) and Cl₂ molecules.", "Magnetism: antiferromagnetic, with no net moment. Spins are opposed in all of the Cr–Cr pairs at 3.41 Å and in half at 4.73 Å. The spins form (001) layers 1.7 Å apart, two up and two down. The moments within atomic spheres, whose radii are about 0.4 of each atom's shortest bond and so grow with it, are Cr ±3.30 μB.", "This is the lowest state found from 14 collinear starts. On the structure relaxed from parallel spins, rougher runs with fewer k-points give the states these energies in meV per Cr, by the share of Cr–Cr pairs that are opposed: all at 3.50 Å, half at 4.71 Å, all at 5.87 Å and all at 6.49 Å, −16.8; this order (all at 3.50 Å, half at 4.71 Å, none at 5.87 Å and none at 6.49 Å), −15.4; all at 3.50 Å, half at 4.71 Å, half at 5.87 Å and half at 6.49 Å, −14.4; all at 3.50 Å, half at 4.71 Å, none at 5.87 Å and half at 6.49 Å, −14.2; parallel, 0. With each relaxed and with the full k-points, this state lies 27 meV per Cr below parallel spins. The order that is lowest in the list ends 0.4 meV per Cr above this one. The list leaves out further states, from −13.9 up.", "This order shifts atoms by up to 0.05 Å, which is averaged out in the structure above.", "Band gap (rev-vdW-DF2): 0.83 eV, indirect. The least direct gap is 0.86 eV. That is in the zone of the magnetic cell, which is twice as large as the crystal's primitive cell and folds its bands."]}, "run_times": {"this_calculation": ["VASP, rev-vdW-DF2 single point, 23 runs (spin-polarised): from 31 s (6 atoms, 60 k-points, light settings) to 2.6 min (12 atoms, 96 k-points) on 16 vCPUs, summing to 27 min.", "VASP, rev-vdW-DF2 single point, 6 runs (24 atoms, spin-polarised): from 98 s (24 k-points, light settings) to 6.9 min (48 k-points) on 32 vCPUs (AMD EPYC), summing to 21 min.", "The learned potential PET-OMat, finite-difference Hessian to precondition DFT's relaxation, 6 runs: from 8 s to 14 s (both of those: 6 atoms) on 4 vCPUs (AMD EPYC), summing to 62 s.", "VASP, rev-vdW-DF2 relaxation, 5 runs (spin-polarised): from 2.6 min (6 atoms, 72 k-points, 3 steps) to 5.7 min (12 atoms, 32 k-points, 4 steps) on 16 vCPUs, summing to 23 min.", "VASP, rev-vdW-DF2 relaxation (24 atoms, 24 k-points, spin-polarised, 5 steps): 18 min on 32 vCPUs (AMD EPYC).", "VASP, rev-vdW-DF2 single point with band energies (12 atoms, 96 k-points, bands at 188 k-points, spin-polarised): 12 min on 16 vCPUs (AMD EPYC).", "Together these used 37 vCPU-hours."]}}